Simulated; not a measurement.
{"formula": "La2Cu2O2SeS", "space_group": "P4mm", "property": "Bader charges", "method": {"name": "r²SCAN, with Bader's analysis of the density", "program": "our DFT code", "known_error": "In our tests on over 100 crystals, our DFT code's and VASP's mean charges of an element differed by 0.01 e in the median, and by about 0.3 e at most, in perchlorates, where our DFT code's match a calculation with all the electrons."}, "notes": ["A Bader charge is not an oxidation state: in a salt it's usually smaller, and in an alloy it also counts how the atoms share the space.", "Our own script averages the atoms' charges, and gives any maximum of the density on a bond between two like atoms of a non-metal or metalloid to those atoms.", "The remaining notes are on the crystal's structure and ground state.", "r²SCAN binds monovalent Cu in oxides too weakly against divalent Cu and the metal, by about 0.1 eV for each Cu atom in our test against measurement. So it makes Cu₂O unstable against CuO and Cu, though the real one is stable.", "r²SCAN puts Cu's and Ag's filled d levels too high, so such a compound's gap is typically 0.6 to 1.1 eV too narrow, and can close."], "values": {"mean_charges_e": {"La": 2.04, "Cu": 0.39, "O": -1.34, "Se": -1.06, "S": -1.12}, "mean_basin_volumes_Å3": {"La": 19.2, "Cu": 13.2, "O": 13.0, "Se": 26.6, "S": 22.9}}, "structure": {"cell": {"a": 4.017, "c": 8.691}, "sites": [["La", "1a", 0, 0, 0], ["La", "1b", 0.5, 0.5, 0.2883], ["Cu", "2c", 0.5, 0, 0.6621], ["O", "2c", 0.5, 0, 0.1439], ["Se", "1a", 0, 0, 0.485], ["S", "1b", 0.5, 0.5, 0.8097]], "relaxed_in": "r²SCAN", "starting_structure": "a calculated one from the Materials Project"}, "ground_state": {"method": "r²SCAN", "program": "our DFT code", "energy_above_hull_meV_per_atom": 1, "magnetic_order": "none"}, "run_times": {"this_property": ["Our DFT code, r²SCAN single point with Bader charges (8 atoms, 294 k-points): 13 s on 4 vCPUs (AMD EPYC)."]}}